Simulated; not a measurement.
{"formula": "BeF2", "space_group": "P3_121", "property": "lattice thermal conductivity", "of": {"temperature_K": 600}, "method": {"name": "the phonons' Boltzmann equation with three-phonon, four-phonon and isotope scattering, and wave-like tunnelling between branches, on forces from r²SCAN", "program": "The DFT code, phono3py 4.13 and FourPhonon 1.3, with our own scripts for the force constants", "known_error": "In our tests near 300 K, some in PBEsol, crystals that were too anharmonic for this method or had imaginary modes came out at 0.3 to 4 times the measured value."}, "notes": ["Wavevectors q are in the reciprocal axes of the conventional cell.", "The remaining notes are on the crystal's structure and ground state.", "The gap of a halide in r²SCAN is typically 25 to 35% too narrow, by our tests."], "caution": "Some of these results are doubtful; see the notes after them.", "structure": {"cell": {"a": 4.68, "c": 5.139}, "sites": [["Be", "3a", 0.4631, 0, "1/3"], ["F", "6c", 0.1339, 0.7213, 0.4441]], "relaxed_in": "r²SCAN", "starting_structure": "a measured one from the Crystallography Open Database"}, "values": {"conductivity_W_per_m_K": null}, "ground_state": {"method": "r²SCAN", "program": "dft", "energy_above_hull_meV_per_atom": 0, "magnetic_order": "none"}, "notes_on_the_results": {"notes": ["The conductivity isn't settled, since the calculation gives its phonons a mean width of 10.4% of their frequencies, which is too wide for the method, whose limit is 8%. That width may be the method's error, since the crystal has stiff bonds, with phonons up to 993 cm⁻¹, and where such bonds swing, as in a molecular ion, this method can overstate four-phonon scattering. Without four-phonon scattering, whose calculated rates are unsure once they are so high, the mean width would be 4.4%. The fitted force constants give no imaginary phonon.", "The solution itself came to 1.84 W/(m K), as a mean over directions. That and the figures below may be far off, and count as no values. In our tests, crystals that were too anharmonic mostly came out at 0.4 to 0.9 times their measured conductivities, but CuI at 4 times. The force constants were fitted to the forces in 158 randomly displaced supercells, with Born charges found by perturbation theory with r²SCAN.", "By direction, the solution came to 1.69 W/(m K) in the plane of a and b, and 2.14 along c.", "The heat capacity is 3.35 MJ/(m³ K). In displacements as large as classical thermal motion's, the cubic forces are 24% of the harmonic ones. The strongest bonds set that figure, which says little of a loosely held atom. Over all the modes, most of which carry little heat, the phonons' widths are on average 10.4% of their frequencies, and would be 4.4% without four-phonon scattering. Four-phonon collisions make 41% of the scattering of those that carry the heat.", "Half of the heat is carried by phonons below 157 cm⁻¹, and nine tenths below 596, in a spectrum that reaches 993 and whose widest gap runs from 696 to 760. Half is carried by free paths of over 0.83 nm, in modes that hold 8.4% of the heat capacity. Half is carried by phonons that are faster than 2.4 km/s, and half by those that live longer than 0.39 ps. These medians follow whichever modes still carry the heat, so more scattering can raise them.", "By frequency, in steps of 100 cm⁻¹ from zero, the shares of the heat are 38, 17, 13, 11, 5, 5, 3, 0 and 4%, with 3% above 900. By branch, counted from the lowest at each wavevector, the first 6 carry 7, 15, 17, 5, 6 and 3%, and the other 21 together 47%.", "These are the 8 modes with the largest shares of the heat on this mesh of 1,089 wavevectors, each with its number of equivalent wavevectors, its frequency, speed and lifetime, and their joint share: branch 3 at q = (1/11, 0, 0), ×6, 33 cm⁻¹, 4.8 km/s, 3.4 ps, 3.4%; branch 1 at q = (1/11, 0, 0), ×6, 21 cm⁻¹, 2.9 km/s, 7.4 ps, 2.6%; branch 2 at q = (0, 0, 1/9), ×2, 30 cm⁻¹, 4.4 km/s, 7.6 ps, 2.2%; branch 3 at q = (0, 1/11, 1/9), ×6, 56 cm⁻¹, 5.0 km/s, 1.7 ps, 1.6%; branch 3 at q = (1/11, 1/11, 0), ×6, 51 cm⁻¹, 3.9 km/s, 2.9 ps, 1.4%; branch 3 at q = (0, 0, 1/9), ×2, 37 cm⁻¹, 5.0 km/s, 3.6 ps, 1.4%; branch 3 at q = (2/11, 0, 0), ×6, 61 cm⁻¹, 4.3 km/s, 1.9 ps, 1.1%; branch 2 at q = (1/11, 0, 1/9), ×6, 38 cm⁻¹, 3.6 km/s, 1.9 ps, 1.0%. The modes nearest Γ also stand for the longer waves that the mesh misses, so their shares, and those of the lowest frequencies, depend on the mesh. The four-phonon rates are sampled at random, so the lifetime and share of a mode that is scattered mostly that way can be far off.", "It would be 57% higher without four-phonon scattering, the same with one isotope of each element, and the same by relaxation times, which treat every collision as resisting the flow. Tunnelling between modes gives 48% of it, or 0.87 W/(m K), which is left out of the shares of the heat above. Our own correction for the longest sound waves, which phono3py's mesh samples poorly, gives 4% of the conductivity. In grains of 100 nm, whose walls scatter every phonon, it is 1.80 W/(m K), or 98% as much. Of the heat in those grains, tunnelling aside, half is carried below 173 cm⁻¹ and nine tenths below 608, and the lowest three branches carry 37%. With the bulk crystal's tunnelling, the conductivity within such a grain is 1.66 W/(m K) along a, 1.66 along b and 2.08 along c. Tunnelling isn't calculated again for the mean values without four-phonon scattering, with one isotope of each element and in grains, but is held at 0.87 W/(m K).", "By the fitted force constants, the lowest optical mode at Γ is 97 cm⁻¹, with 98% of its kinetic energy on F; and the lowest mode of the waves that double the cell, at A, is 47 cm⁻¹, moving the atoms mostly perpendicular to c, with 89% of its kinetic energy on F and 11% on Be.", "At 600 K its phonons are strongly damped. Heat then also shifts their frequencies, which is left out, and can change the value by a third or more. The widths and the four-phonon share may be too high, and the conductivity too low, since the crystal has stiff bonds, with phonons up to 993 cm⁻¹, and where such bonds swing, as in a molecular ion, this method can overstate four-phonon scattering.", "A separate calculation of its harmonic spectrum, by frozen waves, found no imaginary mode at its own wavevectors."]}, "run_times": {"this_property": ["Drawing of randomly displaced supercells: 2 s on 4 vCPUs (AMD EPYC).", "r²SCAN single point, 158 runs: from 3 s (27 atoms, 2×2×2 k-mesh) to 30 s (45 atoms, 16 k-points) on 4 vCPUs, summing to 27 min.", "r²SCAN single point, 3 runs (45 atoms): from 4 s (12 k-points) to 8 s (16 k-points) on 16 vCPUs, summing to 19 s.", "r²SCAN single point (36 atoms, 2×2×2 k-mesh): 2 s on one H100 GPU.", "r²SCAN DFPT permittivity and Born charges with their ground state (9 atoms, 5×5×5 k-mesh, further k-points of its own for the field's response): 6 s on 4 vCPUs (Intel Xeon 6975P-C).", "phono3py and FourPhonon, phonon Boltzmann transport with three-phonon scattering and randomly sampled four-phonon processes, after a fit of force constants to given forces (9 atoms, 1,089 three-phonon q-points): 3.1 min on 16 vCPUs (AMD EPYC).", "Together these used 2.7 vCPU-hours and 2 s of an H100."]}}